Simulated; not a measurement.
{"material": "amorphous SiO₂/largely crystalline HfO₂ with an oxide layer of 50% Ca and 50% Ce, at 10.9×10¹⁴ cations/cm²", "family": "thinner and thicker dipole layers between amorphous silica and largely crystalline hafnia", "design": {"dopant": "Ca", "codopant": "Ce", "share": 50, "cations": 12}, "added_cations_1e14_per_cm2": {"Ca": 5.44, "Ce": 5.44}, "method": "Learned potentials made this structure. NEP89 quenched the two films, and PET-MAD relaxed them, and then, with every mass set to 25 u, melted the middle of the stack at 5000 K, held it at 3200 K for 4.5 ps, cooled it to 1400 K in 9 ps and then to 100 K, and relaxed it. r²SCAN at 500 eV (PAW, Γ point, dipole correction) then relaxed it for up to 12 steps, towards 0.12 eV/Å. Atoms tagged 0 stayed where the potentials put them, and those tagged 2 moved as one body. The undoped stacks' and crystalline oxides' values were calculated beforehand in the DFT code, with the same PAW files. A threshold shift is the vacuum step of a blank, which is the same stack with a layer of HfO₂, less this stack's. The blank's layer has as many cations as this one. What HSE06 adds to the blank is taken from a blank with eight. No cell was tested for whether bonds still join the silica to the hafnia.", "check_against_measurements": "At this dose the method failed its check. With La, Al and Y, mean shifts from the blank were 0.37 V off, where predicting no shift gives 0.29, though the three came out in the measured order. From the stack with no layer, which wasn't the check's zero, they were 0.20 V off. The measured values were interpolated or scaled from other doses, and the other elements and quantities are unchecked at this one. No measured shift was compared for Ca. No measured shift was compared for Ce.", "limits": "There is no silicon channel, gate metal or fixed charge, and the layer was put at the interface by hand. The potentials have no explicit long-range electrostatics. PET-MAD's energies favour large dipoles more than r²SCAN's do, so it probably exaggerates differences between layers. The slab's free faces can set its gap. The melt's height is fixed by an assumed volume for each oxide, which the added thickness mostly repeats.", "note": "This is one small glass. Its step scatters from glass to glass by 0.6 to 1.2 V, depending on the layer, so only the mean of many is a prediction. A state's shares are as the DFT code divides it among the atoms, and another division would give other shares.", "zero_of_the_shifts": "The blank only adds HfO₂ to HfO₂, which should shift nothing, yet its vacuum step lies 0.41 ± 0.05 V from that of the stack with no layer, for an unknown cause. So the zero of these shifts is unsure by about that much, and those from the blank were mostly more negative than the measured ones.", "threshold_shift_of_all_cells_V": {"mean": -0.842, "standard_error": 0.06, "cells": 122, "mean_from_the_stack_with_no_layer": -0.416}, "r2SCAN": {"vacuum_step_hafnia_less_silica_eV": -0.03, "slab_gap_eV": 1.514, "highest_filled_state_shares": {"Si": 0.02, "O": 0.91, "Hf": 0.0, "Ce": 0.06, "Ca": 0.01}, "lowest_empty_state_shares": {"Si": 0.0, "O": 0.05, "Hf": 0.0, "Ce": 0.95, "Ca": 0.0}, "threshold_shift_V": -1.69, "largest_force_left_eV_per_angstrom": 0.096, "dopants": {"Ca": {"effective_coordination_number": 4.76, "oxygen_bond_angstrom": 2.344, "share_of_its_oxygens_on_Si": 0.67, "share_of_its_oxygens_on_Hf": 0.17}, "Ce": {"effective_coordination_number": 4.73, "oxygen_bond_angstrom": 2.22, "share_of_its_oxygens_on_Si": 0.38, "share_of_its_oxygens_on_Hf": 0.38}}, "Si_O_Si_bridges": 43, "oxygens_on_one_Si": 12, "O_O_bonds": 0}, "structure_from_the_learned_potentials": {"cell_angstrom": [10.5, 10.5, 31.0], "elements": "Si O O Si Si O O O O Si O O O Si O Si O Si O O O O Si O Si Si Si Si O O Si O O O Si Si Si Si O O O O Si O O O Si O O O O O O O O Si O O O O O O O O O Si O Si O Si O Si O O O Hf O O Hf O Hf Hf Hf O O Hf Hf O Hf O O O Hf O Hf O O O O O Hf Hf O O Hf O Hf O O O O O O Hf Hf O O Hf O O O O O Hf O Hf O O O Hf O Hf O O O Hf Hf O O Hf O O O O Ce O Ca Ca O Ce O Ce O Ce Ce O Ce O Ca O O O O O Ca O Ca O O O Ca O O O", "tags": "011110101110101011011100011100110011010010000101001111111101111000100001212211212121211222211211112122212211112111122122121122222212211212112121111111111111111111111111111111", "positions_angstrom": [[6.169, 8.598, 8.834], [1.052, 10.085, 11.77], [9.851, 3.158, 10.07], [10.084, 9.952, 11.179], [8.864, 7.021, 14.643], [3.147, 6.063, 7.075], [2.469, 4.95, 11.273], [7.966, 6.501, 6.332], [5.414, 8.218, 10.221], [7.755, 8.612, 12.351], [3.697, 4.308, 13.976], [3.481, 0.656, 8.495], [8.985, 2.971, 15.058], [1.668, 5.991, 7.765], [7.072, 10.141, 15.769], [1.436, 3.488, 6.466], [0.083, 9.953, 15.24], [2.348, 9.018, 12.024], [7.749, 8.847, 9.025], [3.914, 6.486, 15.191], [5.223, 0.641, 10.582], [1.864, 7.383, 11.742], [9.06, 3.06, 6.812], [9.16, 4.525, 7.456], [2.323, 1.757, 8.682], [9.494, 4.259, 11.234], [9.79, 4.138, 14.296], [1.497, 6.152, 10.748], [2.502, 4.258, 5.453], [5.231, 5.897, 5.675], [8.824, 7.876, 9.733], [0.689, 4.56, 14.959], [0.892, 1.212, 9.204], [1.892, 6.64, 9.245], [4.791, 9.514, 11.191], [3.646, 2.629, 13.828], [6.396, 6.218, 6.819], [0.685, 8.606, 14.65], [6.425, 4.864, 7.756], [9.197, 1.808, 7.845], [5.935, 7.595, 16.434], [5.918, 7.503, 7.674], [6.14, 3.351, 7.179], [2.119, 2.193, 7.13], [5.834, 2.175, 8.249], [10.019, 3.788, 12.71], [3.899, 4.96, 6.102], [3.197, 9.436, 10.621], [10.445, 3.09, 5.871], [4.702, 3.563, 6.43], [1.966, 8.816, 13.696], [4.92, 3.878, 11.085], [10.457, 5.6, 10.895], [7.894, 4.383, 11.292], [5.981, 4.626, 15.268], [3.341, 3.559, 11.098], [2.903, 2.893, 9.675], [9.269, 0.649, 10.39], [7.493, 2.953, 6.296], [5.418, 6.29, 13.186], [8.03, 7.466, 11.151], [10.138, 8.683, 10.148], [2.991, 2.528, 12.307], [9.209, 6.753, 8.663], [0.376, 6.528, 6.844], [5.028, 0.92, 8.913], [6.357, 9.41, 12.201], [9.854, 1.72, 9.327], [5.696, 10.062, 8.413], [9.309, 6.097, 7.214], [1.32, 4.409, 7.826], [4.867, 5.386, 14.413], [7.379, 10.264, 23.73], [0.181, 8.666, 19.892], [2.125, 2.528, 25.495], [5.629, 3.9, 24.02], [1.934, 8.998, 18.109], [5.613, 6.385, 21.634], [3.881, 6.483, 25.123], [1.996, 8.893, 21.809], [2.129, 3.898, 24.022], [5.758, 10.088, 20.151], [9.128, 9.15, 24.022], [5.67, 3.668, 21.862], [5.632, 5.338, 25.546], [7.414, 2.275, 21.377], [0.321, 7.42, 21.486], [7.378, 7.738, 23.538], [0.381, 6.485, 25.123], [0.376, 7.737, 23.538], [9.129, 7.779, 25.496], [5.702, 8.887, 21.883], [1.917, 9.888, 19.98], [5.631, 0.088, 25.545], [2.145, 4.983, 20.03], [3.892, 9.155, 20.064], [7.416, 6.126, 19.86], [9.143, 3.617, 21.804], [2.126, 7.778, 25.498], [9.196, 1.146, 21.661], [2.128, 9.149, 24.024], [7.381, 6.484, 25.122], [3.874, 7.737, 23.539], [2.4, 1.144, 21.079], [0.379, 1.235, 25.12], [0.379, 10.262, 23.732], [0.455, 2.234, 21.312], [0.373, 1.682, 16.907], [0.347, 0.733, 19.83], [9.13, 6.297, 21.678], [0.375, 2.486, 23.536], [9.121, 4.941, 17.988], [2.043, 5.517, 17.976], [9.103, 4.866, 20.078], [7.396, 7.43, 21.446], [9.129, 0.088, 25.546], [3.872, 2.486, 23.536], [5.671, 4.949, 20.092], [0.381, 5.014, 23.733], [2.13, 0.087, 25.546], [2.102, 3.636, 21.896], [5.626, 2.53, 25.491], [2.146, 6.373, 21.546], [3.907, 7.565, 21.393], [2.132, 5.336, 25.547], [3.879, 1.236, 25.121], [9.126, 2.53, 25.492], [3.879, 5.013, 23.732], [5.627, 7.779, 25.494], [9.129, 3.9, 24.02], [5.734, 10.05, 18.142], [7.38, 1.236, 25.119], [3.878, 10.262, 23.732], [7.444, 0.816, 19.956], [3.835, 3.729, 19.9], [5.628, 9.15, 24.021], [3.855, 2.468, 21.453], [7.374, 2.489, 23.535], [3.956, 6.296, 19.767], [9.123, 10.185, 20.195], [9.13, 5.338, 25.546], [9.102, 8.884, 21.881], [7.38, 5.015, 23.73], [7.236, 2.207, 17.016], [7.432, 4.36, 16.887], [0.314, 6.158, 19.801], [6.151, 5.789, 11.165], [1.747, 3.428, 16.65], [7.386, 3.6, 19.868], [0.577, 7.298, 17.826], [9.003, 9.627, 12.36], [9.132, 1.022, 16.245], [5.415, 1.195, 21.305], [5.32, 1.11, 16.464], [7.368, 8.71, 17.464], [7.676, 7.824, 13.792], [5.237, 8.482, 14.553], [5.155, 2.035, 13.846], [6.341, 2.366, 11.981], [8.728, 5.428, 14.418], [4.167, 9.828, 15.569], [1.292, 7.613, 15.809], [0.476, 3.63, 19.872], [2.761, 2.068, 15.03], [4.142, 6.535, 17.487], [5.707, 4.966, 18.048], [2.117, 0.171, 16.34], [7.387, 8.769, 19.881], [3.702, 1.471, 17.52], [8.906, 7.394, 16.206], [1.993, 6.095, 13.969], [10.208, 7.534, 13.863], [9.019, 9.976, 18.01], [4.028, 9.163, 12.66]]}, "structure_after_r2SCAN": {"cell_angstrom": [10.5, 10.5, 31.0], "elements": "Si O O Si Si O O O O Si O O O Si O Si O Si O O O O Si O Si Si Si Si O O Si O O O Si Si Si Si O O O O Si O O O Si O O O O O O O O Si O O O O O O O O O Si O Si O Si O Si O O O Hf O O Hf O Hf Hf Hf O O Hf Hf O Hf O O O Hf O Hf O O O O O Hf Hf O O Hf O Hf O O O O O O Hf Hf O O Hf O O O O O Hf O Hf O O O Hf O Hf O O O Hf Hf O O Hf O O O O Ce O Ca Ca O Ce O Ce O Ce Ce O Ce O Ca O O O O O Ca O Ca O O O Ca O O O", "tags": "011110101110101011011100011100110011010010000101001111111101111000100001212211212121211222211211112122212211112111122122121122222212211212112121111111111111111111111111111111", "positions_angstrom": [[6.169, 8.598, 8.834], [1.073, 10.117, 11.708], [9.857, 3.162, 10.063], [10.1, 9.962, 11.147], [8.899, 7.102, 14.623], [3.147, 6.063, 7.075], [2.457, 4.961, 11.25], [7.966, 6.501, 6.332], [5.422, 8.21, 10.215], [7.768, 8.631, 12.328], [3.721, 4.39, 13.861], [3.481, 0.656, 8.495], [8.961, 3.053, 15.02], [1.668, 5.991, 7.765], [7.114, 10.236, 15.708], [1.436, 3.488, 6.466], [0.09, 9.986, 15.2], [2.364, 9.045, 11.984], [7.749, 8.847, 9.025], [3.944, 6.574, 15.079], [5.228, 0.651, 10.573], [1.869, 7.404, 11.726], [9.06, 3.06, 6.812], [9.16, 4.525, 7.456], [2.323, 1.757, 8.682], [9.489, 4.284, 11.208], [9.785, 4.21, 14.279], [1.49, 6.167, 10.744], [2.502, 4.258, 5.453], [5.231, 5.897, 5.675], [8.832, 7.882, 9.728], [0.695, 4.618, 14.925], [0.892, 1.212, 9.204], [1.892, 6.64, 9.245], [4.809, 9.526, 11.17], [3.656, 2.708, 13.77], [6.396, 6.218, 6.819], [0.717, 8.659, 14.606], [6.425, 4.864, 7.756], [9.197, 1.808, 7.845], [5.962, 7.672, 16.355], [5.918, 7.503, 7.674], [6.14, 3.351, 7.179], [2.119, 2.193, 7.13], [5.834, 2.175, 8.249], [9.993, 3.843, 12.692], [3.899, 4.96, 6.102], [3.22, 9.425, 10.578], [10.445, 3.09, 5.871], [4.702, 3.563, 6.43], [1.982, 8.889, 13.646], [4.918, 3.903, 11.026], [10.446, 5.627, 10.87], [7.888, 4.404, 11.225], [5.974, 4.686, 15.211], [3.34, 3.586, 11.059], [2.9, 2.918, 9.64], [9.259, 0.65, 10.374], [7.493, 2.953, 6.296], [5.482, 6.345, 13.104], [8.048, 7.474, 11.146], [10.147, 8.697, 10.112], [2.992, 2.55, 12.261], [9.209, 6.753, 8.663], [0.376, 6.528, 6.844], [5.028, 0.92, 8.913], [6.375, 9.426, 12.161], [9.854, 1.72, 9.327], [5.696, 10.062, 8.413], [9.309, 6.097, 7.214], [1.32, 4.409, 7.826], [4.899, 5.455, 14.324], [7.39, 10.501, 23.624], [0.201, 8.885, 19.786], [2.136, 2.766, 25.39], [5.64, 4.137, 23.915], [1.942, 9.149, 18.01], [5.619, 6.617, 21.539], [3.892, 6.721, 25.017], [2.001, 9.136, 21.702], [2.14, 4.136, 23.917], [5.772, 10.309, 20.057], [9.139, 9.388, 23.917], [5.684, 3.902, 21.752], [5.643, 5.576, 25.441], [7.422, 2.502, 21.265], [0.332, 7.654, 21.396], [7.388, 7.976, 23.433], [0.392, 6.722, 25.017], [0.387, 7.974, 23.433], [9.14, 8.017, 25.39], [5.712, 9.121, 21.78], [1.934, 10.116, 19.872], [5.642, 0.326, 25.44], [2.16, 5.2, 19.962], [3.897, 9.396, 19.972], [7.419, 6.356, 19.748], [9.152, 3.846, 21.692], [2.137, 8.016, 25.392], [9.202, 1.379, 21.558], [2.139, 9.386, 23.919], [7.392, 6.722, 25.016], [3.885, 7.974, 23.434], [2.416, 1.376, 20.962], [0.39, 1.473, 25.015], [0.39, 10.5, 23.627], [0.46, 2.457, 21.21], [0.381, 1.769, 16.806], [0.355, 0.953, 19.742], [9.137, 6.527, 21.572], [0.386, 2.724, 23.431], [9.149, 5.162, 17.908], [2.032, 5.698, 17.892], [9.115, 5.092, 19.986], [7.403, 7.652, 21.352], [9.14, 0.326, 25.441], [3.883, 2.724, 23.431], [5.674, 5.176, 20.012], [0.392, 5.252, 23.628], [2.141, 0.325, 25.441], [2.11, 3.874, 21.785], [5.637, 2.767, 25.386], [2.163, 6.612, 21.454], [3.917, 7.804, 21.292], [2.143, 5.574, 25.442], [3.89, 1.473, 25.015], [9.137, 2.767, 25.386], [3.89, 5.251, 23.627], [5.638, 8.017, 25.389], [9.14, 4.138, 23.915], [5.735, 10.21, 18.053], [7.391, 1.474, 25.014], [3.889, 10.5, 23.627], [7.458, 1.034, 19.854], [3.846, 3.959, 19.803], [5.639, 9.388, 23.916], [3.862, 2.691, 21.353], [7.385, 2.726, 23.43], [3.962, 6.535, 19.666], [9.132, 10.403, 20.101], [9.141, 5.576, 25.441], [9.117, 9.11, 21.778], [7.391, 5.253, 23.625], [7.222, 2.312, 16.956], [7.414, 4.462, 16.888], [0.334, 6.375, 19.725], [6.149, 5.808, 11.093], [1.75, 3.511, 16.672], [7.4, 3.822, 19.739], [0.562, 7.47, 17.754], [9.025, 9.634, 12.328], [9.111, 1.106, 16.176], [5.425, 1.438, 21.177], [5.282, 1.246, 16.418], [7.368, 8.826, 17.413], [7.698, 7.892, 13.788], [5.25, 8.556, 14.506], [5.157, 2.1, 13.79], [6.356, 2.434, 11.959], [8.737, 5.511, 14.424], [4.194, 9.936, 15.513], [1.358, 7.664, 15.744], [0.49, 3.841, 19.765], [2.776, 2.188, 14.985], [4.114, 6.698, 17.386], [5.686, 5.148, 17.968], [2.113, 0.293, 16.221], [7.395, 8.988, 19.794], [3.634, 1.627, 17.478], [8.967, 7.527, 16.17], [1.996, 6.14, 13.941], [10.245, 7.575, 13.819], [9.033, 10.107, 17.938], [4.041, 9.215, 12.629]]}, "run_times": ["melt and quench of 2 cells with the learned potential PET-MAD, 64 runs (174 atoms): 2,897 to 6,172 s each on 4 vCPUs (AMD EPYC, Intel Xeon).", "r²SCAN relaxation, 128 runs (174 atoms): 492 to 6,508 s each on 16 vCPUs (AMD EPYC, Intel Xeon).", "HSE06 single point, 3 runs (174 atoms): 1,021 to 1,399 s each on 16 vCPUs (Intel Xeon)."]}